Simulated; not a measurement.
{"series": "A molecule breaks one of a surface atom's bonds (the etchant: HCOOH; the proton's relay: none; the surface: β-Si₃N₄(0001) with 6.0 NH₂ and 6.0 NH per nm²; the site: 1; the atom's end groups at first: F; the kind of bond: one to the solid; the earlier steps' gas: HF)", "what_changes": "the number of earlier steps on that atom", "about": "These values are gathered from the members' own records, and the series may have further members that aren't given here. A pair of members is compared in the methods that have both. The methods disagree on it if two put it in opposite orders, each by more than any stated margin, and it's otherwise too close to tell if one is within that margin. Signs are counted likewise. A percentage is null where the mean size is within the margin. Agreement between methods doesn't show that they're right.", "quantities": [{"quantity": "the barrier from the lowest earlier minimum on the surface to the saddle, in eV", "methods_and_checks": ["Plane-wave PAW DFT on slabs in the DFT code, with no zero-point terms. A learned potential proposed the structures, r²SCAN+rVV10 converged them, and any other method is a single point on those. Where 17 saddles from the same search were set against experiments, mostly for small molecules on silicon and metals, r²SCAN+rVV10's energy from the gas was off by 0.38 eV on average (70% of their mean size), and too low in 16. Against seven measured activation energies of eliminations from silanes, halodisilanes and germanes in the gas, r²SCAN+rVV10 with zero-point terms was off by 0.18 eV on average (8%), and missed our mark on the changes between like reactions (0.28 eV off, or about 100% of their mean size). On those molecules ωB97M-V (7%) and CCSD(T) (5%) met our marks. The highest step of one atom's removal didn't predict the measured activation energies of eight whole etches of Si and SiO₂, and missed our mark. Three of those, all by halogens or their atoms, had a stage for which no path to a stable product was found, and the other five were off by 0.8 eV on average (about 80%). RPBE has no dispersion term, so can put a state that dispersion binds, as it does a large adsorbed molecule, far too high. The methods' agreement is therefore also counted without it. A value “on a cluster” is a hybrid's on the slab, corrected to the named method on a cluster that is cut from it, and so isn't independent of that hybrid's."], "members": [{"member": "0, (*N)₂(*NH)SiF, bond to *NH (a back bond)", "note": "Its own record lists a doubt. The bond may stay as a dative one, so this is an addition across it.", "r²SCAN+rVV10": 1.07, "CCSD(T) on a cluster": 1.16, "HSE06-D3(BJ)": 1.16, "rev-vdW-DF2": 1.08, "RPBE": 1.38, "ωB97M-V": 1.1}, {"member": "2, (*N)SiF₃, bond to *N (a back bond)", "note": "Its own record lists a doubt.", "r²SCAN+rVV10": 0.84, "CCSD(T) on a cluster": 0.95, "HSE06-D3(BJ)": 0.86, "rev-vdW-DF2": 0.79, "RPBE": 1.04, "ωB97M-V": 0.86}], "agreement": {"margin": 0.03, "all methods but CCSD(T) on a cluster and RPBE": {"on_each_member's_sign": {"agree": 2, "disagree": 0}, "on_each_pair's_order": {"agree": 1, "disagree": 0}}, "all methods": {"on_each_member's_sign": {"agree": 2, "disagree": 0}, "on_each_pair's_order": {"agree": 1, "disagree": 0}}, "HSE06-D3(BJ) against r²SCAN+rVV10": {"on_each_member's_sign": {"agree": 2, "disagree": 0}, "on_each_pair's_order": {"agree": 1, "disagree": 0}, "mean_difference": 0.055, "mean_absolute_difference_as_percent_of_the_mean_size": 5.8, "mean_absolute_difference_in_changes_between_members_as_percent_of_their_mean_size": 30.4}, "rev-vdW-DF2 against r²SCAN+rVV10": {"on_each_member's_sign": {"agree": 2, "disagree": 0}, "on_each_pair's_order": {"agree": 1, "disagree": 0}, "mean_difference": -0.02, "mean_absolute_difference_as_percent_of_the_mean_size": 3.1, "mean_absolute_difference_in_changes_between_members_as_percent_of_their_mean_size": 26.1}, "ωB97M-V against r²SCAN+rVV10": {"on_each_member's_sign": {"agree": 2, "disagree": 0}, "on_each_pair's_order": {"agree": 1, "disagree": 0}, "mean_difference": 0.025, "mean_absolute_difference_as_percent_of_the_mean_size": 2.6, "mean_absolute_difference_in_changes_between_members_as_percent_of_their_mean_size": 4.3}, "CCSD(T) on a cluster against r²SCAN+rVV10": {"on_each_member's_sign": {"agree": 2, "disagree": 0}, "on_each_pair's_order": {"agree": 1, "disagree": 0}, "mean_difference": 0.1, "mean_absolute_difference_as_percent_of_the_mean_size": 10.5, "mean_absolute_difference_in_changes_between_members_as_percent_of_their_mean_size": 8.7}, "RPBE against r²SCAN+rVV10": {"on_each_member's_sign": {"agree": 2, "disagree": 0}, "on_each_pair's_order": {"agree": 1, "disagree": 0}, "mean_difference": 0.255, "mean_absolute_difference_as_percent_of_the_mean_size": 26.7, "mean_absolute_difference_in_changes_between_members_as_percent_of_their_mean_size": 47.8}}}, {"quantity": "the largest rise on the whole way from the reactants to the products, any desorption included, in eV", "methods_and_checks": ["Plane-wave PAW DFT on slabs in the DFT code, with no zero-point terms. A learned potential proposed the structures, r²SCAN+rVV10 converged them, and any other method is a single point on those. Where 17 saddles from the same search were set against experiments, mostly for small molecules on silicon and metals, r²SCAN+rVV10's energy from the gas was off by 0.38 eV on average (70% of their mean size), and too low in 16. Against seven measured activation energies of eliminations from silanes, halodisilanes and germanes in the gas, r²SCAN+rVV10 with zero-point terms was off by 0.18 eV on average (8%), and missed our mark on the changes between like reactions (0.28 eV off, or about 100% of their mean size). On those molecules ωB97M-V (7%) and CCSD(T) (5%) met our marks. The highest step of one atom's removal didn't predict the measured activation energies of eight whole etches of Si and SiO₂, and missed our mark. Three of those, all by halogens or their atoms, had a stage for which no path to a stable product was found, and the other five were off by 0.8 eV on average (about 80%). RPBE has no dispersion term, so can put a state that dispersion binds, as it does a large adsorbed molecule, far too high. The methods' agreement is therefore also counted without it. A value “on a cluster” is a hybrid's on the slab, corrected to the named method on a cluster that is cut from it, and so isn't independent of that hybrid's."], "members": [{"member": "0, (*N)₂(*NH)SiF, bond to *NH (a back bond)", "note": "Its own record lists a doubt. The bond may stay as a dative one, so this is an addition across it.", "r²SCAN+rVV10": 1.07, "CCSD(T) on a cluster": 1.16, "HSE06-D3(BJ)": 1.16, "rev-vdW-DF2": 1.08, "RPBE": 1.38, "ωB97M-V": 1.1}, {"member": "2, (*N)SiF₃, bond to *N (a back bond)", "note": "Its own record lists a doubt.", "r²SCAN+rVV10": 1.01, "CCSD(T) on a cluster": 0.95, "HSE06-D3(BJ)": 0.97, "rev-vdW-DF2": 0.83, "RPBE": 1.04, "ωB97M-V": 0.98}], "agreement": {"margin": 0.03, "all methods but CCSD(T) on a cluster and RPBE": {"on_each_member's_sign": {"agree": 2, "disagree": 0}, "on_each_pair's_order": {"agree": 1, "disagree": 0}}, "all methods": {"on_each_member's_sign": {"agree": 2, "disagree": 0}, "on_each_pair's_order": {"agree": 1, "disagree": 0}}, "HSE06-D3(BJ) against r²SCAN+rVV10": {"on_each_member's_sign": {"agree": 2, "disagree": 0}, "on_each_pair's_order": {"agree": 1, "disagree": 0}, "mean_difference": 0.025, "mean_absolute_difference_as_percent_of_the_mean_size": 6.2, "mean_absolute_difference_in_changes_between_members_as_percent_of_their_mean_size": 216.7}, "rev-vdW-DF2 against r²SCAN+rVV10": {"on_each_member's_sign": {"agree": 2, "disagree": 0}, "on_each_pair's_order": {"agree": 1, "disagree": 0}, "mean_difference": -0.085, "mean_absolute_difference_as_percent_of_the_mean_size": 9.1, "mean_absolute_difference_in_changes_between_members_as_percent_of_their_mean_size": 316.7}, "ωB97M-V against r²SCAN+rVV10": {"on_each_member's_sign": {"agree": 2, "disagree": 0}, "on_each_pair's_order": {"agree": 1, "disagree": 0}, "mean_difference": 0.0, "mean_absolute_difference_as_percent_of_the_mean_size": 2.9, "mean_absolute_difference_in_changes_between_members_as_percent_of_their_mean_size": 100.0}, "CCSD(T) on a cluster against r²SCAN+rVV10": {"on_each_member's_sign": {"agree": 2, "disagree": 0}, "on_each_pair's_order": {"agree": 1, "disagree": 0}, "mean_difference": 0.015, "mean_absolute_difference_as_percent_of_the_mean_size": 7.2, "mean_absolute_difference_in_changes_between_members_as_percent_of_their_mean_size": 250.0}, "RPBE against r²SCAN+rVV10": {"on_each_member's_sign": {"agree": 2, "disagree": 0}, "on_each_pair's_order": {"agree": 1, "disagree": 0}, "mean_difference": 0.17, "mean_absolute_difference_as_percent_of_the_mean_size": 16.3, "mean_absolute_difference_in_changes_between_members_as_percent_of_their_mean_size": 466.7}}}, {"quantity": "the saddle's energy from the gas, in eV", "methods_and_checks": ["Plane-wave PAW DFT on slabs in the DFT code, with no zero-point terms. A learned potential proposed the structures, r²SCAN+rVV10 converged them, and any other method is a single point on those. Where 17 saddles from the same search were set against experiments, mostly for small molecules on silicon and metals, r²SCAN+rVV10's energy from the gas was off by 0.38 eV on average (70% of their mean size), and too low in 16. Against seven measured activation energies of eliminations from silanes, halodisilanes and germanes in the gas, r²SCAN+rVV10 with zero-point terms was off by 0.18 eV on average (8%), and missed our mark on the changes between like reactions (0.28 eV off, or about 100% of their mean size). On those molecules ωB97M-V (7%) and CCSD(T) (5%) met our marks. The highest step of one atom's removal didn't predict the measured activation energies of eight whole etches of Si and SiO₂, and missed our mark. Three of those, all by halogens or their atoms, had a stage for which no path to a stable product was found, and the other five were off by 0.8 eV on average (about 80%). RPBE has no dispersion term, so can put a state that dispersion binds, as it does a large adsorbed molecule, far too high. The methods' agreement is therefore also counted without it. A value “on a cluster” is a hybrid's on the slab, corrected to the named method on a cluster that is cut from it, and so isn't independent of that hybrid's."], "members": [{"member": "0, (*N)₂(*NH)SiF, bond to *NH (a back bond)", "note": "Its own record lists a doubt. The bond may stay as a dative one, so this is an addition across it.", "r²SCAN+rVV10": 0.36, "CCSD(T) on a cluster": 0.55, "HSE06-D3(BJ)": 0.5, "rev-vdW-DF2": 0.47, "RPBE": 1.25, "ωB97M-V": 0.48}, {"member": "2, (*N)SiF₃, bond to *N (a back bond)", "note": "Its own record lists a doubt. ", "r²SCAN+rVV10": 0.08, "CCSD(T) on a cluster": 0.28, "HSE06-D3(BJ)": 0.16, "rev-vdW-DF2": 0.13, "RPBE": 0.87, "ωB97M-V": 0.2}], "agreement": {"margin": 0.03, "all methods but CCSD(T) on a cluster and RPBE": {"on_each_member's_sign": {"agree": 2, "disagree": 0}, "on_each_pair's_order": {"agree": 1, "disagree": 0}}, "all methods": {"on_each_member's_sign": {"agree": 2, "disagree": 0}, "on_each_pair's_order": {"agree": 1, "disagree": 0}}, "HSE06-D3(BJ) against r²SCAN+rVV10": {"on_each_member's_sign": {"agree": 2, "disagree": 0}, "on_each_pair's_order": {"agree": 1, "disagree": 0}, "mean_difference": 0.11, "mean_absolute_difference_as_percent_of_the_mean_size": 50.0, "mean_absolute_difference_in_changes_between_members_as_percent_of_their_mean_size": 21.4}, "rev-vdW-DF2 against r²SCAN+rVV10": {"on_each_member's_sign": {"agree": 2, "disagree": 0}, "on_each_pair's_order": {"agree": 1, "disagree": 0}, "mean_difference": 0.08, "mean_absolute_difference_as_percent_of_the_mean_size": 36.4, "mean_absolute_difference_in_changes_between_members_as_percent_of_their_mean_size": 21.4}, "ωB97M-V against r²SCAN+rVV10": {"on_each_member's_sign": {"agree": 2, "disagree": 0}, "on_each_pair's_order": {"agree": 1, "disagree": 0}, "mean_difference": 0.12, "mean_absolute_difference_as_percent_of_the_mean_size": 54.5, "mean_absolute_difference_in_changes_between_members_as_percent_of_their_mean_size": 0.0}, "CCSD(T) on a cluster against r²SCAN+rVV10": {"on_each_member's_sign": {"agree": 2, "disagree": 0}, "on_each_pair's_order": {"agree": 1, "disagree": 0}, "mean_difference": 0.195, "mean_absolute_difference_as_percent_of_the_mean_size": 88.6, "mean_absolute_difference_in_changes_between_members_as_percent_of_their_mean_size": 3.6}, "RPBE against r²SCAN+rVV10": {"on_each_member's_sign": {"agree": 2, "disagree": 0}, "on_each_pair's_order": {"agree": 1, "disagree": 0}, "mean_difference": 0.84, "mean_absolute_difference_as_percent_of_the_mean_size": 381.8, "mean_absolute_difference_in_changes_between_members_as_percent_of_their_mean_size": 35.7}}}, {"quantity": "the adsorption energy, in eV", "methods_and_checks": ["Plane-wave PAW DFT on slabs in the DFT code, with no zero-point terms. A learned potential proposed the structures, r²SCAN+rVV10 converged them, and any other method is a single point on those. Where 17 saddles from the same search were set against experiments, mostly for small molecules on silicon and metals, r²SCAN+rVV10's energy from the gas was off by 0.38 eV on average (70% of their mean size), and too low in 16. Against seven measured activation energies of eliminations from silanes, halodisilanes and germanes in the gas, r²SCAN+rVV10 with zero-point terms was off by 0.18 eV on average (8%), and missed our mark on the changes between like reactions (0.28 eV off, or about 100% of their mean size). On those molecules ωB97M-V (7%) and CCSD(T) (5%) met our marks. The highest step of one atom's removal didn't predict the measured activation energies of eight whole etches of Si and SiO₂, and missed our mark. Three of those, all by halogens or their atoms, had a stage for which no path to a stable product was found, and the other five were off by 0.8 eV on average (about 80%). RPBE has no dispersion term, so can put a state that dispersion binds, as it does a large adsorbed molecule, far too high. The methods' agreement is therefore also counted without it. A value “on a cluster” is a hybrid's on the slab, corrected to the named method on a cluster that is cut from it, and so isn't independent of that hybrid's."], "members": [{"member": "0, (*N)₂(*NH)SiF, bond to *NH (a back bond)", "note": "Its own record lists a doubt. The bond may stay as a dative one, so this is an addition across it.", "r²SCAN+rVV10": -0.7, "CCSD(T) on a cluster": -0.61, "HSE06-D3(BJ)": -0.66, "rev-vdW-DF2": -0.62, "RPBE": -0.14, "ωB97M-V": -0.61}, {"member": "2, (*N)SiF₃, bond to *N (a back bond)", "note": "Its own record lists a doubt. ", "r²SCAN+rVV10": -0.76, "CCSD(T) on a cluster": -0.67, "HSE06-D3(BJ)": -0.7, "rev-vdW-DF2": -0.66, "RPBE": -0.17, "ωB97M-V": -0.66}], "agreement": {"margin": 0.03, "all methods but CCSD(T) on a cluster and RPBE": {"on_each_member's_sign": {"agree": 2, "disagree": 0}, "on_each_pair's_order": {"agree": 1, "disagree": 0}}, "all methods": {"on_each_member's_sign": {"agree": 2, "disagree": 0}, "on_each_pair's_order": {"agree": 0, "disagree": 0, "too_close_to_tell": 1}}, "HSE06-D3(BJ) against r²SCAN+rVV10": {"on_each_member's_sign": {"agree": 2, "disagree": 0}, "on_each_pair's_order": {"agree": 1, "disagree": 0}, "mean_difference": 0.05, "mean_absolute_difference_as_percent_of_the_mean_size": 6.8, "mean_absolute_difference_in_changes_between_members_as_percent_of_their_mean_size": 33.3}, "rev-vdW-DF2 against r²SCAN+rVV10": {"on_each_member's_sign": {"agree": 2, "disagree": 0}, "on_each_pair's_order": {"agree": 1, "disagree": 0}, "mean_difference": 0.09, "mean_absolute_difference_as_percent_of_the_mean_size": 12.3, "mean_absolute_difference_in_changes_between_members_as_percent_of_their_mean_size": 33.3}, "ωB97M-V against r²SCAN+rVV10": {"on_each_member's_sign": {"agree": 2, "disagree": 0}, "on_each_pair's_order": {"agree": 1, "disagree": 0}, "mean_difference": 0.095, "mean_absolute_difference_as_percent_of_the_mean_size": 13.0, "mean_absolute_difference_in_changes_between_members_as_percent_of_their_mean_size": 16.7}, "CCSD(T) on a cluster against r²SCAN+rVV10": {"on_each_member's_sign": {"agree": 2, "disagree": 0}, "on_each_pair's_order": {"agree": 1, "disagree": 0}, "mean_difference": 0.09, "mean_absolute_difference_as_percent_of_the_mean_size": 12.3, "mean_absolute_difference_in_changes_between_members_as_percent_of_their_mean_size": 0.0}, "RPBE against r²SCAN+rVV10": {"on_each_member's_sign": {"agree": 2, "disagree": 0}, "on_each_pair's_order": {"agree": 0, "disagree": 0, "too_close_to_tell": 1}, "mean_difference": 0.575, "mean_absolute_difference_as_percent_of_the_mean_size": 78.8, "mean_absolute_difference_in_changes_between_members_as_percent_of_their_mean_size": 50.0}}}, {"quantity": "the reaction energy, in eV", "methods_and_checks": ["Plane-wave PAW DFT on slabs in the DFT code, with no zero-point terms. A learned potential proposed the structures, r²SCAN+rVV10 converged them, and any other method is a single point on those. Where 17 saddles from the same search were set against experiments, mostly for small molecules on silicon and metals, r²SCAN+rVV10's energy from the gas was off by 0.38 eV on average (70% of their mean size), and too low in 16. Against seven measured activation energies of eliminations from silanes, halodisilanes and germanes in the gas, r²SCAN+rVV10 with zero-point terms was off by 0.18 eV on average (8%), and missed our mark on the changes between like reactions (0.28 eV off, or about 100% of their mean size). On those molecules ωB97M-V (7%) and CCSD(T) (5%) met our marks. The highest step of one atom's removal didn't predict the measured activation energies of eight whole etches of Si and SiO₂, and missed our mark. Three of those, all by halogens or their atoms, had a stage for which no path to a stable product was found, and the other five were off by 0.8 eV on average (about 80%). RPBE has no dispersion term, so can put a state that dispersion binds, as it does a large adsorbed molecule, far too high. The methods' agreement is therefore also counted without it. A value “on a cluster” is a hybrid's on the slab, corrected to the named method on a cluster that is cut from it, and so isn't independent of that hybrid's."], "members": [{"member": "0, (*N)₂(*NH)SiF, bond to *NH (a back bond)", "note": "Its own record lists a doubt. The bond may stay as a dative one, so this is an addition across it. It's to the lowest product found. The path's own is +0.36 eV in r²SCAN+rVV10.", "r²SCAN+rVV10": 0.31, "CCSD(T) on a cluster": 0.49, "HSE06-D3(BJ)": 0.45, "rev-vdW-DF2": 0.42, "RPBE": 1.26, "ωB97M-V": 0.44}, {"member": "2, (*N)SiF₃, bond to *N (a back bond)", "note": "Its own record lists a doubt. This value counts from a form of the surface 0.13 eV below the prepared one in r²SCAN+rVV10. ", "r²SCAN+rVV10": 0.07, "CCSD(T) on a cluster": -0.01, "HSE06-D3(BJ)": 0.16, "rev-vdW-DF2": 0.04, "RPBE": -0.36, "ωB97M-V": 0.11}], "agreement": {"margin": 0.03, "all methods but CCSD(T) on a cluster and RPBE": {"on_each_member's_sign": {"agree": 2, "disagree": 0}, "on_each_pair's_order": {"agree": 1, "disagree": 0}}, "all methods": {"on_each_member's_sign": {"agree": 1, "disagree": 1}, "on_each_pair's_order": {"agree": 1, "disagree": 0}}, "HSE06-D3(BJ) against r²SCAN+rVV10": {"on_each_member's_sign": {"agree": 2, "disagree": 0}, "on_each_pair's_order": {"agree": 1, "disagree": 0}, "mean_difference": 0.115, "mean_absolute_difference_as_percent_of_the_mean_size": 60.5, "mean_absolute_difference_in_changes_between_members_as_percent_of_their_mean_size": 20.8}, "rev-vdW-DF2 against r²SCAN+rVV10": {"on_each_member's_sign": {"agree": 2, "disagree": 0}, "on_each_pair's_order": {"agree": 1, "disagree": 0}, "mean_difference": 0.04, "mean_absolute_difference_as_percent_of_the_mean_size": 36.8, "mean_absolute_difference_in_changes_between_members_as_percent_of_their_mean_size": 58.3}, "ωB97M-V against r²SCAN+rVV10": {"on_each_member's_sign": {"agree": 2, "disagree": 0}, "on_each_pair's_order": {"agree": 1, "disagree": 0}, "mean_difference": 0.085, "mean_absolute_difference_as_percent_of_the_mean_size": 44.7, "mean_absolute_difference_in_changes_between_members_as_percent_of_their_mean_size": 37.5}, "CCSD(T) on a cluster against r²SCAN+rVV10": {"on_each_member's_sign": {"agree": 1, "disagree": 0, "too_close_to_tell": 1}, "on_each_pair's_order": {"agree": 1, "disagree": 0}, "mean_difference": 0.05, "mean_absolute_difference_as_percent_of_the_mean_size": 68.4, "mean_absolute_difference_in_changes_between_members_as_percent_of_their_mean_size": 108.3}, "RPBE against r²SCAN+rVV10": {"on_each_member's_sign": {"agree": 1, "disagree": 1}, "on_each_pair's_order": {"agree": 1, "disagree": 0}, "mean_difference": 0.26, "mean_absolute_difference_as_percent_of_the_mean_size": 363.2, "mean_absolute_difference_in_changes_between_members_as_percent_of_their_mean_size": 575.0}}}]}